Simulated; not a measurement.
{"formula": "CsBaPS4", "space_group": "Pnma", "property": "electronic permittivity and Born charges", "method": {"name": "HSE06 perturbation theory, with the ions held, on the structure from r²SCAN+rVV10", "program": "dft", "known_error": "In our tests of HSE06 on 19 crystals without moments, the electronic permittivity was typically 2% from the measured one, and at worst 35% too low."}, "notes": ["The indices and the reflectance, at normal incidence, hold well below the gap and above the vibrations, and the polarisability is by Clausius and Mossotti's relation. A single permittivity is a mean over directions, and the single index and the reflectance follow from the mean electronic permittivity. The principal indices are listed lowest first, and the birefringence is their spread.", "Tensors have x along a and y in the plane of a and b, and a Born tensor is that of the atom at its site's listed position, with a row for each direction of the field. An element's sites are numbered in the structure's order.", "The structure's stability wasn't tested in HSE06.", "The remaining notes are on the crystal's structure and ground state.", "The gap in r²SCAN+rVV10 is typically 20 to 30% too narrow, by our tests."], "caution": "Some of these results are doubtful; see the notes after them.", "structure": {"cell": {"a": 11.618, "b": 6.809, "c": 10.032}, "sites": [["Cs", "4c", 0.0692, 0.25, 0.1387], ["Ba", "4c", 0.1515, 0.25, 0.5979], ["P", "4c", 0.3226, 0.25, 0.8834], ["S", "4c", 0.4104, 0.25, 0.0603], ["S", "4c", 0.4296, 0.25, 0.7212], ["S", "8d", 0.2226, 0.0041, 0.8704]], "relaxed_in": "r²SCAN+rVV10", "starting_structure": "a calculated one from the Materials Project"}, "values": {"electronic_permittivity": 3.91, "refractive_index": 1.98, "principal_refractive_indices": [1.964, 1.971, 2.0], "birefringence": 0.036, "reflectance_below_the_gap": 0.108, "electronic_polarisability_Å3_per_formula_unit": 23.3, "electronic_permittivity_tensor": [[3.86, 0, 0], [0, 4.0, 0], [0, 0, 3.88]], "born_charges_e": [{"site": "Cs", "mean": 1.42, "tensor": [[1.4, 0, -0.15], [0, 1.41, 0], [-0.09, 0, 1.45]]}, {"site": "Ba", "mean": 2.56, "tensor": [[2.56, 0, 0.34], [0, 2.53, 0], [0.21, 0, 2.58]]}, {"site": "P", "mean": 2.41, "tensor": [[2.28, 0, 0], [0, 2.6, 0], [0.09, 0, 2.34]]}, {"site": "S1", "mean": -1.61, "tensor": [[-1.58, 0, -0.4], [0, -1.38, 0], [-0.52, 0, -1.85]]}, {"site": "S2", "mean": -1.56, "tensor": [[-1.8, 0, 0.27], [0, -1.07, 0], [0.3, 0, -1.8]]}, {"site": "S3", "mean": -1.61, "tensor": [[-1.43, -0.45, -0.16], [-0.5, -2.04, 0.19], [-0.23, 0.19, -1.36]]}]}, "ground_state": {"method": "r²SCAN+rVV10", "program": "dft", "energy_above_hull_meV_per_atom": 0, "magnetic_order": "none"}, "notes_on_the_results": {"notes": ["Those differ slightly, which adds to the error of any difference between the runs, and can by itself fail a check.", "The field's k-mesh was a little too coarse. So HSE06's response is corrected by two thirds of the change that r²SCAN shows from that mesh to a converged one, since HSE06's electronic permittivity changed by about that share in our tests. Uncorrected, the mean electronic permittivity is 3.88."]}, "run_times": {"this_property": ["HSE06 single point (28 atoms, 8 k-points): 52 s on 16 vCPUs (Intel Xeon).", "HSE06 DFPT permittivity and Born charges with their ground state (28 atoms, 8 k-points): 24 min on 32 vCPUs (Intel Xeon).", "r²SCAN DFPT permittivity and Born charges with their ground state (28 atoms, 8 k-points): 98 s on 16 vCPUs (AMD EPYC).", "r²SCAN DFPT permittivity and Born charges with their ground state (28 atoms, 24 k-points, further k-points of its own for the field's response): 62 s on 16 vCPUs (AMD EPYC).", "Together these used 14 vCPU-hours."]}}